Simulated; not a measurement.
{"formula": "Cu2WS4", "space_group": "I-42m", "property": "point defect", "of": {"defect": "S vacancy"}, "method": {"name": "HSE06 supercell at one k-point, with the atoms held where r²SCAN+rVV10 left them after a search in PBEsol, and corrected for its size", "program": "VASP 6.6.1, with our DFT code for the band gap and the permittivities, and pydefect 0.10.1 for the correction", "known_error": "Seven anion vacancies' levels were 0.5 eV from measured ones on average."}, "notes": ["Charges from +2 to −2 were calculated, in a supercell of 56 atoms whose images lie 10.8 Å apart. There, at one mean-value k-point, away from Γ, VASP relaxed ten defect structures with PBEsol, and then, with r²SCAN+rVV10, the best at each charge that the defect held. A relaxation stops, often at its first step in the second functional, once it is predicted to gain under 4 meV more in the first or 8 meV in the second, and that gain is counted. One that runs out of steps may have up to 50 meV left. The size correction (after Kumagai and Oba) uses a static permittivity of 5.0 to 7.5 by axis.", "The remaining notes are on the crystal's structure and ground state.", "r²SCAN+rVV10 puts Cu's and Ag's filled d levels too high, so such a compound's gap is typically 0.6 to 1.1 eV too narrow, and can close."], "structure": {"cell": {"a": 5.393, "c": 10.119}, "sites": [["Cu", "4c", 0, 0.5, 0], ["W", "2a", 0, 0, 0], ["S", "8i", 0.239, 0.239, 0.1274]], "relaxed_in": "r²SCAN+rVV10", "starting_structure": "a measured one from the Crystallography Open Database"}, "values": {"host_band_gap_eV": 2.33, "stable_charges": [1, 0], "transition_levels": [{"charges": "+1/0", "above_valence_band_eV": 0.24, "below_conduction_band_eV": 2.09}]}, "ground_state": {"method": "r²SCAN+rVV10", "program": "our DFT code", "energy_above_hull_meV_per_atom": 39, "magnetic_order": "none"}, "repeats": [{"of": "the study of a defect in HSE06", "report": ["Our DFT code repeated one HSE06 run for each charge that counts, on the structure that was picked from VASP's runs, with its own PAW files. Counting from the valence-band top, it has (+1/0) at 0.25 eV (0.24 eV). VASP's values are in brackets. The gap, the step from the supercell's k-point to the true valence-band top and the permittivity weren't repeated. Our DFT code's orbitals weren't examined, so VASP's runs decide which states count.", "VASP finds no acceptor level, and the states that our DFT code repeated give none."], "run_times": {"this_calculation": ["Our DFT code, HSE06 single point, 4 runs (1 k-point): from 54 s (55 atoms) to 2.2 min (55 atoms, spin-polarised, charged cell) on 16 vCPUs (AMD EPYC), summing to 6.2 min.", "pydefect, finite-size charge corrections, 2 runs: 2 s each on 4 vCPUs (AMD EPYC).", "Our DFT code, r²SCAN+rVV10 single point with band energies (7 atoms, 147 k-points, bands at 26 k-points): 9 s on 4 vCPUs (AMD EPYC).", "Together these used 1.7 vCPU-hours."]}}], "notes_on_the_results": {"notes": ["VASP then ran HSE06 on three of the defect's structures and on the perfect cell, with the atoms held. Those are the states that were stable in r²SCAN or might become so, and the hybrid hasn't tested any other charge. The valence-band top is the perfect cell's highest level, moved by r²SCAN's step from its k-point to the true top, and the gap of 2.3 eV is HSE06's by our DFT code. These values leave out spin–orbit coupling, which narrows the ground state's gap by 0.02 eV.", "As the Fermi level rises through the gap, the defect's charge goes from +1 to 0. (+1/0) lies 0.24 eV above the valence-band top and 2.09 eV below the conduction-band bottom. No negative state was found to be stable in the gap (though the crossing (0/−1) lies only 0.15 eV inside the conduction band).", "Counting from the valence-band top, the study from r²SCAN+rVV10's energies, in the same gap, has (+1/0) at 0.40 eV; (0/−1) at 2.29 eV.", "At a charge of +1, with one unpaired electron and 85% of the atoms' spin on one W, its nearest W (at first 2.23 Å away) moves about 0.05 Å outwards, and its 2 nearest Cu (at first 2.30 Å away) move about 0.35 Å outwards. At a charge of 0, its nearest W (at first 2.23 Å away) moves about 0.25 Å outwards, and its 2 nearest Cu (at first 2.30 Å away) move about 0.05 Å inwards."]}, "run_times": {"this_property": ["Our DFT code, r²SCAN single point, 2 runs (7 atoms): 7 s (75 k-points) and 10 s (245 k-points) on 4 vCPUs (AMD EPYC).", "Our DFT code, r²SCAN single point with band energies, 3 runs (7 atoms, 75 k-points): from 9 s (bands at 12 k-points) to 14 s (bands at 63 k-points) on 4 vCPUs (AMD EPYC), summing to 34 s.", "Our DFT code, HSE06 single point with band energies (7 atoms, 75 k-points, bands at 5 k-points): 45 s on 16 vCPUs (AMD EPYC).", "Our DFT code, r²SCAN single point with band energies (7 atoms, 147 k-points, bands at 4 k-points): 9 s on 4 vCPUs (AMD EPYC).", "Our DFT code, r²SCAN DFPT Γ-point phonons, permittivity and Born charges with their ground state (7 atoms, 5×5×5 k-mesh, further k-points of its own for the field's response): 22 s on 16 vCPUs (AMD EPYC).", "pydefect, finite-size charge corrections, 14 runs: 2 to 3 s each on 4 vCPUs (AMD EPYC), summing to 35 s.", "Its runs, timed or not, include those on the perfect crystal, and the semilocal search for the defect's structures."]}}